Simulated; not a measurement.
{"formula": "ZnBeTe2", "space_group": "P-4m2", "property": "Seebeck coefficient against doping and temperature", "of": {"carriers": "electrons"}, "method": {"name": "Boltzmann equation at a constant relaxation time, on r²SCAN's bands with spin–orbit coupling and without rVV10", "program": "The DFT code and BoltzTraP2 26.3.1", "known_error": "In our only tests with gaps over 1 eV in r²SCAN, on three oxides and TiCoSb, whose gaps reach 2.2 eV, it fell short of all 14 measured coefficients, typically by a third."}, "notes": ["Each mass is that of one parabolic band with as many electrons and the same conductivity or Seebeck coefficient.", "The values without an axis are for grains of all orientations side by side.", "While one sign of carrier conducts, the coefficient depends on how the relaxation time changes with energy, and not on its length. The second set of values has scattering in proportion to the density of states, which in doped crystals missed measurements by more, nearly always falling short, and sometimes had the wrong sign.", "Doping only moves the Fermi level in the static crystal's bands, which is crude at 10²¹ per cm³. Phonon drag and polarons are left out, and whether the crystal can be so doped or so heated isn't calculated.", "The remaining notes are on the crystal's structure and ground state.", "The gap in r²SCAN+rVV10 is typically 20 to 30% too narrow, by our tests.", "With spin–orbit coupling a gap in r²SCAN+rVV10 is usually too narrow, so it needn't be nearer the real one than the gap without."], "structure": {"cell": {"a": 4.132, "c": 5.899}, "sites": [["Zn", "1a", 0, 0, 0], ["Be", "1c", 0.5, 0.5, 0.5], ["Te", "2g", 0, 0.5, 0.2703]], "relaxed_in": "r²SCAN+rVV10", "starting_structure": "a calculated one, made by putting other elements into a structure from the Materials Project or the Crystallography Open Database and relaxing it with the learned potential PET-OMat"}, "values": {"net_doping_per_cm3": [1e+18, 1e+19, 1e+20, 1e+21], "seebeck_coefficient_microvolt_per_K": {"300 K": [-347, -164, -56, -48], "600 K": [-453, -263, -129, -90], "900 K": [-549, -357, -206, -125]}, "seebeck_coefficient_with_scattering_by_density_of_states_microvolt_per_K": {"300 K": [-296, -116, -17, -20], "600 K": [-382, -190, -43, -29], "900 K": [-441, -246, -80, -37]}, "seebeck_coefficient_by_axis_microvolt_per_K": {"a": {"300 K": [-351, -167, -58, -49], "600 K": [-459, -268, -136, -93], "900 K": [-560, -368, -218, -129]}, "c": {"300 K": [-344, -161, -53, -45], "600 K": [-446, -256, -118, -84], "900 K": [-535, -342, -190, -117]}}, "conductivity_over_relaxation_time_1e18_per_ohm_m_s": {"300 K": [0.084, 0.81, 6.4, 57], "600 K": [0.074, 0.73, 6.2, 56], "900 K": [0.067, 0.66, 6.1, 56]}, "conductivity_over_relaxation_time_by_axis_1e18_per_ohm_m_s": {"a": {"300 K": [0.067, 0.65, 5.3, 55], "600 K": [0.061, 0.6, 5.3, 55], "900 K": [0.057, 0.56, 5.4, 54]}, "c": {"300 K": [0.12, 1.1, 8.4, 61], "600 K": [0.1, 0.99, 8.0, 60], "900 K": [0.087, 0.86, 7.5, 59]}}, "undoped_seebeck_coefficient_microvolt_per_K": {"900 K": -129}, "undoped_seebeck_coefficient_with_scattering_by_density_of_states_microvolt_per_K": {"900 K": -441}, "undoped_seebeck_coefficient_by_axis_microvolt_per_K": {"a": {"900 K": -17}, "c": {"900 K": -310}}, "undoped_conductivity_over_relaxation_time_1e18_per_ohm_m_s": {"900 K": 5.5e-05}, "undoped_conductivity_over_relaxation_time_by_axis_1e18_per_ohm_m_s": {"a": {"900 K": 5.1e-05}, "c": {"900 K": 6.3e-05}}, "undoped_carriers_of_each_sign_per_cm3": {"900 K": 460000000000000.0}, "fermi_level_above_the_conduction_band_bottom_eV": {"300 K": [-0.04, 0.04, 0.2, 0.49], "600 K": [-0.14, -0.01, 0.18, 0.48], "900 K": [-0.27, -0.09, 0.14, 0.46]}, "conductivity_mass_in_electron_masses": {"300 K": [0.33, 0.35, 0.44, 0.5], "600 K": [0.38, 0.39, 0.45, 0.5], "900 K": [0.42, 0.43, 0.46, 0.5]}, "seebeck_mass_in_electron_masses": {"300 K": [0.32, 0.32, 0.41, 1.6], "600 K": [0.37, 0.38, 0.53, 1.6], "900 K": [0.51, 0.53, 0.73, 1.6]}, "highest_power_factor_over_relaxation_time_1e10_W_per_m_K2_s": {"300 K": 13, "600 K": 45, "900 K": 87}, "doping_at_that_power_factor_per_cm3": {"300 K": 1e+21, "600 K": 1e+21, "900 K": 1e+21}, "seebeck_coefficient_at_that_power_factor_microvolt_per_K": {"300 K": -48, "600 K": -90, "900 K": -125}, "with_a_coefficient_of_at_least_100_microvolt_per_K": {"highest_power_factor_over_relaxation_time_1e10_W_per_m_K2_s": {"300 K": 2.2, "600 K": 41}, "doping_at_that_power_factor_per_cm3": {"300 K": 2e+19, "600 K": 7e+20}, "seebeck_coefficient_at_that_power_factor_microvolt_per_K": {"300 K": -131, "600 K": -101}}, "gap_of_these_bands_eV": 1.77}, "ground_state": {"method": "r²SCAN+rVV10", "program": "dft", "energy_above_hull_meV_per_atom": 18, "magnetic_order": "none"}, "notes_on_the_results": {"notes": ["The bands have a gap of 1.77 eV, against a gap of 2.05 eV without spin–orbit coupling.", "Within 0.3 eV of their bottom, the conduction bands have minima at M (one valley). Valleys with a barrier of under 15 meV between them count as one. Where two bands cross, the interpolation can make the crossing look like a valley.", "The sums count the calculated bands' states within 1.2 eV of the band edges, with BoltzTraP2's limit on the Fermi function's argument (fd._FD_XMAX) set to 60. For the second set, our script finds the mean squared velocity at each energy in bins of 0.005 meV, on up to eight randomly shifted k-meshes.", "BoltzTraP2 interpolated the bands from 212 k-points that symmetry leaves distinct, and misses further points near the edges by about 1 meV. As a check, the sums were repeated with those further points in the interpolation, with other random shifts. That changes the given tables of Seebeck coefficients and conductivities by 1% or less, with a coefficient's size taken as at least 86 μV/K and at most 500.", "The undoped values hang on the gap, and the coefficient above all on the assumption that electrons and holes have the same relaxation time. At 900 K they hold only for a perfect crystal, since a real one's defects can outnumber so few carriers. At 300 and 600 K so few carriers cross the gap that they aren't given.", "The highest power factor is sought among the dopings of 10¹⁷ to 10²¹ per cm³ that give the coefficient the carriers' own sign, and leave the Fermi level within 0.5 eV of the gap. At 300, 600 and 900 K it is still rising at one of those limits. At 300 and 600 K its coefficient is under 100 μV/K in size, so the carriers' own conduction of heat would leave a poor thermoelectric."]}, "run_times": {"this_property": ["r²SCAN single point, 2 runs (4 atoms): 4 s (96 k-points) and 8 s (392 k-points) on 4 vCPUs (AMD EPYC).", "r²SCAN single point with band energies, 3 runs (4 atoms, 96 k-points): from 4 s (bands at 16 k-points) to 9 s (bands at 79 k-points) on 4 vCPUs (AMD EPYC), summing to 19 s.", "r²SCAN+SOC single point with band energies, 3 runs (4 atoms, 96 k-points): from 5 s (bands at 6 k-points) to 10 s (bands at 63 k-points) on 4 vCPUs (AMD EPYC), summing to 24 s.", "r²SCAN+SOC single point with band energies (4 atoms, 96 k-points, bands at 129 k-points): 10 s on 16 vCPUs (AMD EPYC).", "BoltzTraP2, band interpolation and Boltzmann transport, 2 runs (4 atoms, 12 bands): 37 s (248 irreducible k-points) and 44 s (212 irreducible k-points) on 4 vCPUs (AMD EPYC).", "BoltzTraP2, band interpolation and search for valleys (4 atoms, 12 bands, 212 irreducible k-points): 15 s on 4 vCPUs (AMD EPYC).", "Together these used 13 vCPU-minutes."]}}